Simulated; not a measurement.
{"material": "rutile TiO₂ with 2 Sc for Ti and 1 O vacancy in 8 formula units, in the lowest arrangement found, as a (001) film at +2% biaxial strain", "wanted": "its permittivity, soft modes and gap, as a capacitor's dielectric", "series": ["rutile TiO₂ with 2 M for Ti and 1 O vacancy in 8 formula units, in the lowest arrangement found, as a (001) film at +2% biaxial strain: M changes", "rutile TiO₂ with 2 Sc for Ti and 1 O vacancy in 8 formula units, in the lowest arrangement found, as a (hkl) film at +2% biaxial strain: the film's plane changes", "rutile TiO₂ with 2 Sc for Ti and 1 O vacancy in 8 formula units, in the lowest arrangement found, as a (001) film under biaxial strain: the strain changes"], "method": "Plane-wave PAW DFT in VASP 6.6.1 (a patched build, r10), at 0 K and without spin, in a neutral periodic cell, Ti₆Sc₂O₁₅. It has a cutoff of 600 eV, mostly the GW potentials, a correction for Pulay stress, and 16 k-points, moved a quarter of a step off Γ. The learned potential PET-MAD relaxed all 16 distinct arrangements of the added and missing atoms, and the film keeps the stress-free cell's. It then searched for distortions from 33 shaken starts, and PBEsol relaxed its lowest minimum. The arrangements had two searches, of which the second and longer favoured symmetric ones, and replaced the first only if PBEsol put it 3 meV per formula unit lower. As the cell repeats, its added Sc atoms form endless sheets of sites under 4.7 Å apart. Each functional relaxed the atoms and the lattice itself, and went on downhill wherever a vibration at Γ was unstable, alone or with a strain, whose stiffness was taken from the learned potential. So only distortions with this cell's period were tried. The film is a bulk cell with no surfaces, which can stretch and shear out of its plane. Its strain is counted from the stress-free cell's lattice in the same functional, with the shear that its dopants' order gives it, and is positive in tension. Force constants are by central differences: along all 66 directions in PBEsol, and along the soft and polar ones (10 in r²SCAN+rVV10 and 11 in the LDA) in the others, with PBEsol's between the rest. Optical permittivities and Born charges are by perturbation theory, which VASP doesn't have for meta-GGAs. So each permittivity that is labelled r²SCAN+rVV10 has that functional's structure and forces, but PBEsol's optical part and Born charges on that structure. For fields of 1 MV/cm, the atoms are relaxed at fixed strain under the field's forces on their zero-field Born charges, with the symmetry that the field leaves. Gaps are on a finer mesh through Γ. A hybrid's is for the r²SCAN+rVV10 structure, as PBEsol's gap there plus the hybrid's change from it on a coarse mesh. The dielectric-dependent hybrid is PBE0 with its share of exact exchange set to 1 over PBEsol's mean optical permittivity there.", "definitions": "Permittivities are relative and at fixed strain, for one domain with classical ions at 0 K, and have no part from moving walls, hopping defects or carriers. a, b and c are the conventional axes of the ideal rutile structure, as this cell deforms them. Where it shears them, values along a, b and c are along the three perpendicular directions that lie nearest to them. A mean is a third of the trace. A numerical range is for every force constant being 0.1 eV/Å² stiffer or softer, and a permittivity is given as over a value where a direction that carries a dipole is too flat to resolve. The permittivity between two fields is the change in electric displacement over the change in field, each applied to the relaxed cell. An axis's soft mode is the lowest transverse vibration that gives at least a tenth of the ions' permittivity along it, or else the one that gives most. Where several give about a tenth, a slight change in the forces can change which that is. Even with no strain, a film's plane can split equal vibrations, and so their share. A negative frequency is an imaginary one. A polar distortion is one that allows a polarisation which the ions on their ideal sites wouldn't, and may be only a dopant's off-centring. Shifts are from the nearest ideal sites, less the anions' mean shift. Their polarisation has no part from the electrons, and includes that of the atoms that move around a dopant or vacancy, which isn't ferroelectricity. Space groups hold within 0.012 Å, and coordinations are Hoppe's effective ones. A cell's framework is the bonds of the cations on Ti's sites, up to 1.3 times each one's mean length. The cell counts as its phase while it keeps most of the ideal framework's bonds, gains few others, and keeps roughly its shape, so it may be tilted, distorted, or rebuilt around a dopant.", "known_errors": ["Against measurements, where the first method is judged by marks that were set beforehand. In these checks alone, a cell with any polar distortion counts as having a 1/ε of 0, since none of the measured crystals is ferroelectric.", "1/ε of rutile, anatase, SnO₂ and GeO₂ at room temperature, in r²SCAN+rVV10, PBEsol and the LDA: 7 values are off by a mean 27%, 31% and 21%, or with signs −23%, −31% and −19% (mark 20%). That misses.", "1/ε of rutile, titanates and BaZrO₃ under 50 K, in r²SCAN+rVV10, PBEsol and the LDA: 6 values are off by a mean 32%, 49% and 31%, or with signs −27%, −49% and −2.7% (mark 20%). That misses.", "1/ε between undoped oxides or their axes, in r²SCAN+rVV10, PBEsol and the LDA: 20 changes are off by 23%, 24% and 26% of their mean size (mark 50%); the sign is right in 20, 20 and 20 of 20 (mark 80%). That passes. Scored again afterwards, with each polar cell's own permittivity: 20 changes are off by 24%, 26% and 26% of their mean size; the sign is right in 20, 19 and 20 of 20.", "1/ε with doping or alloying, in rutile, perovskites and MgO, where Al in rutile has only a sign, in r²SCAN+rVV10, PBEsol and the LDA: 7 changes are off by 132%, 122% and 136% of their mean size (mark 50%); the sign is right in 8, 5 and 7 of 10 (mark 80%). That misses. Scored again afterwards, with each polar cell's own permittivity: 7 changes are off by 62%, 72% and 63% of their mean size; the sign is right in 8, 6 and 7 of 10.", "Anatase's soft mode under strain, with no measurement on strained rutile, in r²SCAN+rVV10, PBEsol and the LDA: 3 changes are off by 113%, 121% and 62% of their mean size (mark 50%); the sign is right in 3, 3 and 3 of 3 (mark 100%). That misses.", "SrTiO₃'s permittivity between ±1 MV/cm at room temperature, from a fit that is probably extrapolated, and which of two directions in rutile a field lowers more, in r²SCAN+rVV10, PBEsol and the LDA: 1 value is off by 39%, 54% and 17%, or with signs 39%, 54% and 17% (mark 30%); the sign is right in 1, 1 and 1 of 1 (mark 100%). That misses.", "Undoped oxides' soft modes at room temperature, in r²SCAN+rVV10, PBEsol and the LDA: 11 values are off by a mean 17%, 27% and 15%, or with signs −14%, −27% and −9% (mark 15%). That misses.", "Lattice constants from rutile to RuO₂, IrO₂ and SnO₂, in r²SCAN+rVV10, PBEsol and the LDA: 6 changes are off by 10%, 17% and 16% of their mean size (mark 20%); the sign is right in 6, 6 and 6 of 6 (mark 100%). That passes.", "Undoped oxides' lattice constants at room temperature, in r²SCAN+rVV10, PBEsol and the LDA: 12 values are off by a mean 0.2%, 0.3% and 1.2%, or with signs −0.2%, −0.3% and −1.2% (mark 0.5%). That passes.", "Undoped oxides' optical permittivity, which for the first method is PBEsol's on its structure, in r²SCAN+rVV10, PBEsol and the LDA: 7 values are off by a mean 15%, 16% and 15%, or with signs 15%, 16% and 15% (mark 10%). That misses.", "Undoped oxides' gaps, mostly optical ones, in HSE06, the dielectric-dependent hybrid, r²SCAN+rVV10, PBEsol and the LDA: 18 values are off by a mean 8%, 6%, 29%, 42% and 40%, or with signs −2.6%, 3.0%, −29%, −42% and −40% (mark 10%); 11 changes are off by 38%, 20%, 38%, 48% and 43% of their mean size (mark 50%); the sign is right in 10, 11, 10, 9 and 10 of 11 (mark 80%). That passes.", "Undoped rutile TiO₂ is much too soft here. Its permittivity in r²SCAN+rVV10 is about 270 along a and 440 along c, against a measured 90 and 167 at room temperature, and 115 and 251 at 4 K (Samara and Peercy). So it probably turns polar too readily with strain or dopants. In PBEsol even the stress-free crystal distorts, by its vibration at (½, ½, ¼), which the real one doesn't.", "A ferroelectric cell's permittivity is that of one frozen domain. So a dopant or strain that makes it more polar can lower it here, and yet raise it at room temperature, by bringing the Curie point nearer. No such permittivity has a check against measurements.", "A finer k-mesh moved a soft mode's force constant by up to 0.1 eV/Å² in rutile, anatase and SrTiO₃, which is about 3% of a permittivity of 100, and 30% of one of 1,000. Equivalent axes can differ by as much. Four cases were repeated whole on finer meshes, which moved their gaps by under 1%.", "In the first 63 repeats in Quantum ESPRESSO, with other potentials, PBEsol's 1/ε differed by a median 3%. Soft crystals differed more: KTaO₃'s permittivity was about 330 here and 2,500 there, and BaO's 109 and 75.", "A doped cell is one arrangement, and not an average over them. So the arrangement, and the cell's shape, can decide the sign of a change, and of a trend with the share.", "The learned potential slightly favours polar forms. Of the first 135 cells that were searched again from another seed, two ended lower, by 1 and 4 meV per formula unit. "], "static_permittivity_normal_to_the_film": {"r²SCAN+rVV10": 38.1, "PBEsol": 40.0, "LDA": 37.7}, "static_permittivity_along_a_b_c": {"r²SCAN+rVV10": [51.2, 51.2, 38.1], "PBEsol": [57.8, 57.8, 40.0], "LDA": [46.1, 46.1, 37.7]}, "mean_static_permittivity": {"r²SCAN+rVV10": 46.8, "PBEsol": 51.9, "LDA": 43.3}, "principal_static_permittivities": {"r²SCAN+rVV10": [17.3, 38.1, 85.0], "PBEsol": [17.9, 40.0, 97.8], "LDA": [18.3, 37.7, 73.8]}, "optical_permittivity_along_a_b_c": {"PBEsol on the r²SCAN+rVV10 structure": [5.66, 5.66, 6.42], "PBEsol": [5.61, 5.61, 6.4], "LDA": [5.73, 5.73, 6.5]}, "normal to the film": {"static_permittivity's_numerical_range": {"r²SCAN+rVV10": [37.7, 38.5], "PBEsol": [39.5, 40.4], "LDA": [37.3, 38.1]}, "permittivity_between_fields_of_±1_MV_per_cm": {"r²SCAN+rVV10": 38.0, "PBEsol": 39.9, "LDA": 37.7}, "polarisation_gained_in_each_field_uC_per_cm2": {"r²SCAN+rVV10": [3.28, 3.28], "PBEsol": [3.44, 3.44], "LDA": [3.25, 3.25]}, "energy_stored_in_each_field_J_per_cm3": {"r²SCAN+rVV10": [1.64, 1.64], "PBEsol": [1.71, 1.71], "LDA": [1.63, 1.63]}}, "soft_mode_along_a_b_c_per_cm": {"r²SCAN+rVV10": [92, 92, 272], "PBEsol": [84, 84, 262], "LDA": [209, 209, 278]}, "its_share_of_the_ions'_permittivity": {"r²SCAN+rVV10": [0.11, 0.11, 0.48], "PBEsol": [0.17, 0.17, 0.6], "LDA": [0.59, 0.59, 0.53]}, "the_cell's_lowest_and_highest_optical_vibration_per_cm": {"PBEsol": [84, 805]}, "gap_eV": {"r²SCAN+rVV10": 2.7, "PBEsol": 2.35, "LDA": 2.28, "HSE06": 3.93, "dielectric-dependent hybrid": 3.9}, "dielectric-dependent_hybrid's_share_of_exact_exchange": 0.169, "space_group": {"r²SCAN+rVV10": "Imm2, whose arrangement is itself polar", "PBEsol": "Imm2, whose arrangement is itself polar", "LDA": "Imm2, whose arrangement is itself polar"}, "a_b_c_A": {"r²SCAN+rVV10": [4.733, 4.733, 3.018], "PBEsol": [4.743, 4.743, 3.007], "LDA": [4.69, 4.69, 2.986]}, "angles_deg": {"r²SCAN+rVV10": [90.0, 90.0, 86.5], "PBEsol": [90.0, 90.0, 86.2], "LDA": [90.0, 90.0, 86.7]}, "volume_per_formula_unit_A3": {"r²SCAN+rVV10": 33.74, "PBEsol": 33.75, "LDA": 32.79}, "mean_polar_shift_of_Ti_along_a_b_c_A": {"r²SCAN+rVV10": [0.059, 0.059, 0.0], "PBEsol": [0.061, 0.061, 0.0], "LDA": [0.054, 0.054, 0.0]}, "polarisation_of_the_ions'_shifts_by_formal_charges_uC_per_cm2": {"r²SCAN+rVV10": 7.6, "PBEsol": 7.5, "LDA": 6.7}, "as_a_film": {"normal_along_a_b_c": [0.0, 0.0, 1.0], "mean_stress_in_the_plane_GPa": {"r²SCAN+rVV10": 5.4, "PBEsol": 4.9, "LDA": 5.5}, "energy_over_the_stress-free_cell_meV_per_formula_unit": {"r²SCAN+rVV10": 23.1, "PBEsol": 21.0, "LDA": 23.1}}, "what_explains_them_in_r²SCAN+rVV10": {"by_element": {"Ti": {"mean_bond_A": 1.921, "shortest_bond_A": 1.755, "coordination": 5.1, "largest_shift_A": 0.43, "mean_PBEsol_born_charge_along_a_b_c_e": [5.25, 5.25, 6.15]}, "Sc": {"mean_bond_A": 2.113, "shortest_bond_A": 2.077, "coordination": 5.9, "largest_shift_A": 0.12, "mean_PBEsol_born_charge_along_a_b_c_e": [4.06, 4.06, 5.01]}, "O": {"largest_shift_A": 0.15, "mean_PBEsol_born_charge_along_a_b_c_e": [-2.64, -2.64, -3.13]}}, "framework's_bonds": {"ideal": 45, "lost": 0, "new": 0}, "cations_on_the_sites_beside_each_anion_vacancy": ["Ti Ti Ti"], "valence_edge": {"over_the_mean_potential_at_the_oxygen_cores_eV": 122.51, "elements'_shares": {"O": 0.98}}, "conduction_edge": {"over_the_mean_potential_at_the_oxygen_cores_eV": 125.2, "elements'_shares": {"Ti": 0.89, "O": 0.09}}}, "changes": {"from": "rutile TiO₂ with 2 Sc for Ti and 1 O vacancy in 8 formula units, in the lowest arrangement found, as a (001) film at 0% biaxial strain", "1000 over the static permittivity normal to the film": {"r²SCAN+rVV10": 0.8, "PBEsol": 0.8, "LDA": 0.8, "methods_agree_on_the_sign": "yes"}, "1000 over the mean static permittivity": {"r²SCAN+rVV10": -4.9, "PBEsol": -5.7, "LDA": -3.5, "methods_agree_on_the_sign": "yes"}, "the permittivity between fields of ±1 MV/cm normal to the film": {"r²SCAN+rVV10": -1.2, "PBEsol": -1.3, "LDA": -1.1, "methods_agree_on_the_sign": "too close to tell"}, "the gap, in eV": {"r²SCAN+rVV10": 0.01, "PBEsol": 0.03, "LDA": 0.02, "HSE06": 0.0, "dielectric-dependent hybrid": 0.02, "methods_agree_on_the_sign": "too close to tell"}}, "r²SCAN+rVV10_structure": {"cell_A": [[4.876, 4.876, 0.0], [4.585, -4.585, 0.0], [-4.731, -0.146, -6.037]], "fractional_positions": {"Ti": "0.3648 0.8948 0.7896; 0.0752 0.6052 0.2104; 0.8803 0.3679 0.7359; 0.2883 0.2500 0.5000; 0.6444 0.1321 0.2641; 0.8104 0.7500 0.5000", "Sc": "0.9800 0.9996 0.9992; 0.4808 0.5004 0.0008", "O": "0.3709 0.1593 0.7320; 0.3709 0.5726 0.7320; 0.0758 0.7500 0.5000; 0.1389 0.3407 0.2680; 0.1389 0.9274 0.2680; 0.1705 0.4970 0.9941; 0.8613 0.0606 0.7282; 0.8613 0.6676 0.7282; 0.5574 0.2500 0.5000; 0.9367 0.2500 0.5000; 0.6332 0.4394 0.2718; 0.3070 0.0044 0.0087; 0.6765 0.0030 0.0059; 0.6332 0.8324 0.2718; 0.7983 0.4956 0.9913"}}, "run_times": ["a search with the learned potential PET-MAD, 2 runs (23 atoms): 50 to 118 s each on 16 vCPUs (AMD EPYC, Intel Xeon).", "a search with the learned potential PET-MAD (23 atoms): 119 s on 32 vCPUs (AMD EPYC).", "PBEsol relaxation in VASP, 4 runs (23 atoms): 179 to 350 s each on 16 vCPUs (AMD EPYC).", "PBEsol forces on displaced atoms in VASP, 8 runs (23 atoms): 800 to 1,286 s each on 16 vCPUs (AMD EPYC, Intel Xeon).", "r²SCAN+rVV10 relaxation in VASP, 2 runs (23 atoms): 896 to 1,174 s each on 16 vCPUs (AMD EPYC, Intel Xeon).", "PBEsol permittivity and Born charges by perturbation theory in VASP, 3 runs (23 atoms): 1,055 to 1,629 s each on 16 vCPUs (AMD EPYC, Intel Xeon).", "r²SCAN+rVV10 forces on displaced atoms in VASP, 9 runs (23 atoms): 661 to 1,099 s each on 16 vCPUs (AMD EPYC, Intel Xeon).", "r²SCAN+rVV10 relaxation under constant forces in VASP (23 atoms): 1,135 s on 16 vCPUs (AMD EPYC).", "r²SCAN+rVV10 levels on a fine mesh in VASP (23 atoms): 791 s on 16 vCPUs (AMD EPYC).", "PBEsol relaxation under constant forces in VASP (23 atoms): 350 s on 16 vCPUs (AMD EPYC).", "PBEsol levels on a fine mesh in VASP, 3 runs (23 atoms): 200 to 359 s each on 16 vCPUs (AMD EPYC, Intel Xeon).", "LDA relaxation in VASP, 2 runs (23 atoms): 331 to 410 s each on 16 vCPUs (AMD EPYC).", "LDA forces on displaced atoms in VASP, 4 runs (23 atoms): 243 to 1,378 s each on 16 vCPUs (AMD EPYC, Intel Xeon).", "LDA permittivity and Born charges by perturbation theory in VASP (23 atoms): 1,384 s on 16 vCPUs (AMD EPYC).", "LDA relaxation under constant forces in VASP (23 atoms): 291 s on 16 vCPUs (AMD EPYC).", "LDA levels on a fine mesh in VASP (23 atoms): 283 s on 16 vCPUs (AMD EPYC).", "HSE06 single point in VASP, 2 runs (23 atoms): 594 to 778 s each on 32 vCPUs (AMD EPYC).", "dielectric-dependent hybrid single point in VASP (23 atoms): 692 s on 32 vCPUs (AMD EPYC)."]}